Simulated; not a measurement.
{"formula": "CeCd3P3", "space_group": "P6_3/mmc", "property": "magnetic ground state among collinear orders", "method": {"name": "r²SCAN", "program": "dft", "known_error": "On compounds of Ce, Yb and the actinides in our tests, it told rightly whether a magnet has a net moment or is an antiferromagnet in 29 of 41, and gave moments to 30 of 43 that have no magnetic order. Its competing phases and elements may have used any of our builds. Put on one zero, their energies agreed within 0.13 meV per atom in nine of ten, but about one magnetic run in fifty ended in another state."}, "notes": ["The moments are spins alone, and a site's is that within a sphere whose radius is about 0.4 of its atom's shortest bond.", "r²SCAN leaves the 4f electron of trivalent Ce at the Fermi level, which can make an insulator a metal. A partly filled 4f shell has several states in r²SCAN, and a calculation can end in one that is up to 0.1 eV per atom above the lowest.", "In our tests on intermetallic compounds and pnictides of trivalent Ce, HSE06 narrowed the gap in over a third, and widened it in most others. So the gap in r²SCAN can be too wide as well as too narrow.", "The nearest spins form triangles, whose three spins can't all be opposed. So a non-collinear order, which this search leaves out, may be lower.", "The moment on Ce is the spin alone, without the orbital moment, which opposes the spin and is usually larger."], "caution": "Some of these results are doubtful; see the notes after them.", "structure": {"cell": {"a": 4.296, "c": 21.093}, "sites": [["Ce", "2a", 0, 0, 0], ["Cd", "2c", "1/3", "2/3", 0.25], ["Cd", "4f", "1/3", "2/3", 0.6271], ["P", "2d", "1/3", "2/3", 0.75], ["P", "4f", "1/3", "2/3", 0.0782]], "relaxed_in": "r²SCAN", "starting_structure": "a calculated one, made by putting other elements into a structure from the Materials Project or the Crystallography Open Database and relaxing it with the learned potential PET-OMat"}, "values": {"magnetic_order": "antiferromagnetic", "kind_of_order_is_decided_in_this_method": false, "net_moment_μB_per_formula_unit": 0.0, "site_moments_μB": {"Ce": [1.01, -1.01]}, "list_of_orders": [{"order": "spins opposed in 2/3 of the Ce–Ce pairs at 4.30 Å, 1/3 at 7.44 Å and none at 10.55 Å", "energy_meV_per_magnetic_atom": -1.0}, {"order": "the ground state's order (spins opposed in 2/3 of the Ce–Ce pairs at 4.30 Å, 2/3 at 7.44 Å and all at 10.55 Å)", "energy_meV_per_magnetic_atom": -0.6}, {"order": "spins opposed in 2/3 of the Ce–Ce pairs at 4.30 Å, 2/3 at 7.44 Å and none at 10.55 Å", "energy_meV_per_magnetic_atom": -0.6}, {"order": "spins opposed in 2/3 of the Ce–Ce pairs at 4.30 Å, 2/3 at 7.44 Å and half at 10.55 Å", "energy_meV_per_magnetic_atom": -0.6}, {"order": "parallel spins", "energy_meV_per_magnetic_atom": 0}]}, "ground_state": {"method": "r²SCAN", "program": "dft", "energy_above_hull_meV_per_atom": 0}, "notes_on_the_results": {"notes": ["By their coarse meshes of k-points, the list's energies can be several meV off.", "The magnetic order is undecided, since the lowest states are too close to rank with confidence. One of them has a net moment of 1.0 μB per formula unit, and the values are for another. Spins are opposed in 2/3 of the Ce–Ce pairs at 4.30 Å. The spins form alternating (102) layers, 3.5 Å apart.", "No state is clearly lower than this one, of those found from eight collinear starts. The list's distances and energies, per Ce, are from rougher runs with fewer k-points, on the structure relaxed from parallel spins. With the full k-points, and relaxed only where that promised a gain, this state lies 0.7 meV per Ce below parallel spins. Relaxing this order promised next to no gain, so its structure is the one to which the parallel start relaxed. The gap depends on the order: in r²SCAN and on the same k-points, another state, with a net moment of 1.0 μB per formula unit, has a gap that is 0.08 eV narrower. The list leaves out further states, from 0.0 up."]}}